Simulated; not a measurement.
{"property": "XPS core-level shifts at a defect", "host": "monoclinic ZrO₂", "formula": "ZrO2", "space_group": "P2_1/c", "defect": "C on a site of O next to Si on a site of Zr", "symbol": "C_O–Si_Zr(-2)", "charge": -2, "series": ["Core-level shifts of Si in monoclinic ZrO₂", "Core-level shifts of C in monoclinic ZrO₂", "Core-level shifts of the host's atoms around a guest on a site of O next to Si on a site of Zr in monoclinic ZrO₂"], "method": "Every value is calculated by DFT, and not measured, in the plane-wave PAW program VASP 6.6.1. The cell has 144 sites, on a lattice from r²SCAN in our DFT code, with one mean-value k-point, a cutoff of 410 eV and the PAW files C, O, Si_GW and Zr_sv. The start is the lowest state of this charge in an earlier search of many sites, shapes and spins, in r²SCAN and HSE06. Its relaxation is in the meta-GGA r²SCAN, as a closed shell. That state's bonds, charges and core levels are used to choose at most three atoms, within 5.5 Å of the defect. On that structure, r²SCAN, the screened hybrid HSE06 and the GGA PBEsol give each one's binding energy as the difference of two total energies (ΔSCF), without and with a whole core hole. Its electron leaves the cell, the valence electrons relax, and the atoms and the other core electrons are held. The hole has no spin, and there is no spin–orbit coupling. Such an energy holds a constant of the PAW file, so only its shift is given, from a reference in the same supercell. Our own code aligns each cell with the perfect one by its far atoms' core levels, and takes out the potential of a charged defect's images, as Kumagai and Oba's point charges (Phys. Rev. B 89, 195205) in the crystal's calculated static permittivity. Bader charges are from critic2, with the smooth valence density summed in the whole density's basins, so they can differ from all-electron ones. The warm-ups start from neutral atoms' density, which in a charged cell draws a harmless warning from VASP's mixer (BRMIX).", "definitions": "A positive shift is to a higher binding energy. It's that between two peaks of one sample, with one Fermi level, in the limit of few defects. A defect that moves the Fermi level also moves all the peaks together, which isn't counted. A charged defect's own potential is counted, with no screening by free carriers or by a nearby defect of the other sign. The initial-state part is from the Kohn–Sham core level in the ground state, and the screening part is the rest, which is negative where the electrons screen the hole better than at the reference. The final state is the one that an SCF with a closed shell reached, and there are no satellites, widths or intensities. Few atoms lie beside a dilute defect, so a shift doesn't show that its peak could be seen. A small v is a vacancy.", "lab_check": "This method missed its lab check, whose mark was a mean miss of 25%. On 36 shifts of a host's atom with one or two known bonds changed, r²SCAN's mean miss was 0.63 eV, or 56% of the measured shifts' mean size (59% in HSE06 and 52% in PBEsol). Of the 34 that were measured at 0.3 eV or more, it gave 33 the right sign and 1 almost no shift, but it gave the smaller shift of Si–H in silicon the wrong sign. All are lines of O, C, Si, Ge or As, so no metal's line was checked, and none was measured at a lone defect in a bulk crystal. They are of the same bond at a surface, at an interface or in a film, where its strain, screening and charge differ. Our shift was too large in 13 of the 14 where our defect was charged (mostly O–H), and too small in 15 of the 22 where it was neutral. On 6 shifts between two forms of a guest, mostly in heavily doped or implanted samples, r²SCAN's mean miss was 2.55 eV (89%), with every sign right. Most of that miss is from two shifts in SiO₂ between forms of opposite charge, which it made about 2.5 times too large.", "known_error": "In our tests in r²SCAN, a cell about twice as large moved 35 shifts at 16 charged defects by a mean 0.02 eV (1.5% of their mean size) and at most 0.08, and 12 shifts at 6 neutral ones by a mean 0.04 eV (6%) and at most 0.15, at a deep defect in silicon. A cutoff of 600 eV with harder PAW files for the light elements moved 20 shifts by a mean 0.01 eV (0.7%). Like atoms' core levels in the perfect cells differ by up to 0.04 eV, and mostly by under 0.01, so a shift of under 0.1 eV means little. Searching 61 defects again, with three times the random moves, found a lower state at 7 of their 183 stable charges (4%).", "notes": ["In our tests on a few gas molecules, the frozen core of this PAW file for Si made Si 2p shifts about 10% larger than all-electron ΔSCF's in PySCF with bonds to F or Cl, and about 20% with bonds to O."], "lines": [{"line": "Si 2p", "atom": "Si1", "which": "the defect's own Si", "neighbours_in_r²SCAN": "3 O at 1.67 to 1.71 Å and 1 C at 1.81 Å", "Bader_charge_in_r²SCAN_e": 2.99, "against": "the line of Si_Zr(0) in the same crystal", "shift_eV": {"r²SCAN": -1.77, "HSE06": -1.82, "PBEsol": -1.62}, "agreement_between_methods": "The three methods agree on the sign. They span 0.20 eV, or 12% of their mean size.", "parts_in_r²SCAN_eV": {"initial_state": -1.37, "screening": -0.4}, "alignment_and_images_included_in_r²SCAN_eV": -0.31, "reference_sites_in_r²SCAN": [{"neighbours": "4 O at 1.64 to 1.71 Å", "Bader_charge_e": 3.15}]}, {"line": "C 1s", "atom": "C2", "which": "the defect's own C", "neighbours_in_r²SCAN": "1 Si at 1.81 Å and 3 Zr at 2.24 to 2.25 Å", "Bader_charge_in_r²SCAN_e": -2.09, "against": "the line of C_i(+4) in the same crystal", "note": "With the hole in the reference the lowest empty level lies only 0.03 eV in r²SCAN and 0.03 eV in PBEsol above the highest filled one, at this k-point. So some charge may have fallen towards that hole, or another final state may lie close by, and this shift is less sure.", "shift_eV": {"r²SCAN": -11.5, "HSE06": -11.95, "PBEsol": -10.64}, "agreement_between_methods": "The three methods agree on the sign. They span 1.31 eV, or 12% of their mean size.", "parts_in_r²SCAN_eV": {"initial_state": -9.99, "screening": -1.51}, "alignment_and_images_included_in_r²SCAN_eV": -1.08, "reference_sites_in_r²SCAN": [{"neighbours": "3 O at 1.28 to 1.29 Å and 3 Zr at 2.48 to 2.87 Å", "Bader_charge_e": 2.27}]}, {"line": "Zr 3d", "atom": "Zr8", "which": "the Zr whose bonds the defect changes most, or one of several such, which is on or near a site of its own, 2.3 Å from the nearest part of the defect", "neighbours_in_r²SCAN": "6 O at 2.13 to 2.27 Å and 1 C at 2.25 Å", "Bader_charge_in_r²SCAN_e": 2.51, "against": "the line of Zr in the perfect crystal", "shift_eV": {"r²SCAN": -1.24, "HSE06": -1.33, "PBEsol": -1.15}, "agreement_between_methods": "The three methods agree on the sign. They span 0.18 eV, or 15% of their mean size.", "parts_in_r²SCAN_eV": {"initial_state": -0.92, "screening": -0.32}, "alignment_and_images_included_in_r²SCAN_eV": -0.36, "reference_sites_in_r²SCAN": [{"neighbours": "7 O at 2.05 to 2.27 Å", "Bader_charge_e": 2.66}]}], "structure_in_r²SCAN": {"shape": "One Si lies 0.79 Å from a 7-fold site of Zr, with 3 O at 1.67 to 1.71 Å and 1 C at 1.81 Å. One C lies 0.44 Å from a 4-fold site of O, with 1 Si at 1.81 Å, 3 Zr at 2.24 to 2.25 Å and 5 O at 2.55 to 2.86 Å. Those two atoms are 1.81 Å apart. The site of O that holds C is of kind 1 of 2, which has 4 Zr at 2.15 to 2.27 Å in the perfect crystal.", "largest_force_eV_per_Å": 0.03, "triplet_above_the_closed_shell_at_this_structure_and_k_point_eV": 2.56, "nearest_and_most_shifted_atoms": {"columns": "atom, x, y and z (Å from the defect's middle), Bader charge (e), and initial-state shift (eV; C 1s, O 1s, Si 2p and Zr 3d) from its own site in the perfect crystal, or for one of the defect's own atoms from its reference", "rows": ["Si1 0.839 -0.242 -0.243 +2.99 -1.37", "C2 -0.839 0.242 0.243 -2.09 -9.99", "O3 1.540 0.737 -1.395 -1.49 +0.02", "O4 1.524 0.322 1.193 -1.47 -0.17", "O5 1.861 -1.612 -0.303 -1.48 +0.05", "Zr6 -1.784 1.799 -1.053 +2.54 -0.76", "Zr7 -2.193 -1.080 1.450 +2.56 -0.87", "Zr8 -0.107 1.501 1.961 +2.51 -0.92", "O9 -0.904 -2.511 0.628 -1.29 -0.93", "O10 -0.755 3.017 0.585 -1.36 -0.33", "O11 -0.898 0.514 -2.550 -1.29 -0.94", "O12 -1.680 0.400 2.977 -1.37 -0.35", "Zr13 2.901 -1.137 1.612 +2.62 -0.34", "O14 -0.397 -2.268 -2.186 -1.30 -0.91", "O15 -3.150 -1.858 -0.343 -1.30 -0.52", "O16 -3.589 0.785 -1.396 -1.31 -0.39", "Zr17 -1.857 -3.280 -1.083 +2.65 -0.55", "O18 -3.518 -2.619 2.304 -1.30 -0.58"]}, "references": {"C_i(+4)": "One C lies between the sites, with 3 O at 1.28 to 1.29 Å and 3 Zr at 2.48 to 2.87 Å.", "Si_Zr(0)": "One Si lies 0.75 Å from a 7-fold site of Zr, with 4 O at 1.64 to 1.71 Å."}, "primitive_cell_Å": ["5.1534 0.0000 -0.0098", "0.0000 5.2249 0.0000", "-0.8617 0.0000 5.2606"], "supercell_matrix": [[-1, -2, -1], [1, -2, 1], [-2, 1, 1]], "nearest_image_Å": 12.5}, "run_times": ["r²SCAN relaxation in VASP, with core levels and a triplet's single point, 3 runs (144 to 145 atoms): 816 to 1,266 s each on 16 vCPUs (AMD EPYC, Intel Xeon).", "r²SCAN relaxation of the perfect cell in VASP, with core levels and Bader charges (144 atoms): 405 s on 16 vCPUs (AMD EPYC).", "r²SCAN single point in VASP, and its Bader charges in critic2, 4 runs (144 to 145 atoms): 247 to 344 s each on 16 vCPUs (AMD EPYC).", "r²SCAN single points without a core hole and with each, in VASP, from a semilocal warm-up, 5 runs (144 to 145 atoms): 296 to 807 s each on 16 vCPUs (AMD EPYC, Intel Xeon).", "HSE06 single point without a core hole, in VASP, from a semilocal warm-up, 4 runs (144 to 145 atoms): 1,082 to 1,571 s each on 16 vCPUs (AMD EPYC, Intel Xeon).", "HSE06 single point with a core hole, in VASP, from a semilocal warm-up, 8 runs (144 to 145 atoms): 1,038 to 1,860 s each on 16 vCPUs (AMD EPYC, Intel Xeon).", "PBEsol single points without a core hole and with each, in VASP, from a semilocal warm-up, 5 runs (144 to 145 atoms): 230 to 523 s each on 16 vCPUs (AMD EPYC, Intel Xeon).", "PBEsol single point without a core hole, in VASP, from a semilocal warm-up (144 atoms): 140 s on 16 vCPUs (AMD EPYC)."]}